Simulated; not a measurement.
{"formula": "CsTlHI3", "space_group": "Cmcm", "property": "relaxed structure and formation energy", "method": {"name": "r²SCAN+rVV10", "program": "our DFT code"}, "notes": ["A learned potential took the relaxation's first steps, and DFT finished it. No distortion of lower symmetry was looked for, except any that an order of spins or orbitals brings, so the crystal may be unstable against one.", "The values with spin–orbit coupling rest on a further run, with no atom moved. All the others leave it out. In our tests on six compounds, our DFT code and VASP differed by 0.01 eV per atom on average in the coupling's effect on the formation energy.", "The hull is built from a list of measured and predicted phases of these elements, in the same method. Most of those were relaxed by a learned potential and then loosely by DFT, which in a few left the potential's cell as it was.", "Without spin–orbit coupling, which lowers free atoms of Tl, Pb, Bi and Po, the cohesive energy is too high.", "A label such as I1 counts that element's sites, in the structure's order.", "The formation energy is relative to bcc Cs, hcp Tl, H₂ molecules and solid I₂.", "Our list of phases has no other structure of this formula, so none was compared.", "Without spin–orbit coupling, the gap in r²SCAN+rVV10 of a halide of Tl or Pb is typically about 10% too narrow.", "With spin–orbit coupling a gap in r²SCAN+rVV10 is usually too narrow, so it needn't be nearer the real one than the gap without."], "values": {"formation_energy_eV_per_atom": -0.78, "energy_above_hull_meV_per_atom": 80, "cohesive_energy_eV_per_atom": 2.42, "band_gap_eV": 2.89, "gap_is_direct": true, "least_direct_gap_eV": 2.89, "density_g_per_cm3": 4.59, "volume_Å3_per_atom": 43.35, "magnetic_order": "none", "formation_energy_with_spin_orbit_eV_per_atom": -0.744, "band_gap_with_spin_orbit_eV": 2.64, "least_direct_gap_with_spin_orbit_eV": 2.67, "dimensions_of_bonding": 3, "is_polar": false, "nearest_neighbours_Å": {"H–I": 1.92, "Tl–I": 3.32, "Cs–I": 3.67}, "neighbours": {"Cs": "8 I (2 at 3.67, 4 at 3.93 and 2 at 4.24 Å)", "Tl": "6 I (2 at 3.32 and 4 at 3.59 Å) [TlI₆ octahedron, angles 83 to 97°]", "H": "2 I at 1.92 Å (176° apart)", "I1": "2 Tl at 3.32 Å (116° apart) and 2 Cs at 3.67 Å", "I2": "1 H at 1.92 Å, 2 Tl at 3.59 Å and 3 Cs (2 at 3.93 and 1 at 4.24 Å)"}, "lowest_mixture_of_other_formulas": [{"formula": "CsI3", "space_group": "Pnma", "share_of_atoms": 0.333, "formation_energy_eV_per_atom": -0.954, "structure_is_from": "the Materials Project"}, {"formula": "TlI", "space_group": "Cmcm", "share_of_atoms": 0.333, "formation_energy_eV_per_atom": -0.724, "structure_is_from": "the Materials Project"}, {"formula": "H2", "space_group": "I4/mmm", "share_of_atoms": 0.167, "formation_energy_eV_per_atom": -0.004, "structure_is_from": "the Materials Project"}, {"formula": "CsI", "space_group": "Pm-3m", "share_of_atoms": 0.167, "formation_energy_eV_per_atom": -1.802, "structure_is_from": "the Materials Project"}], "energy_above_that_mixture_meV_per_atom": 80}, "structure": {"cell": {"a": 5.358, "b": 17.228, "c": 11.272}, "sites": [["Cs", "4c", 0, 0.2526, 0.25], ["Tl", "4a", 0, 0, 0], ["H", "4c", 0, 0.6251, 0.25], ["I", "4c", 0, 0.8984, 0.25], ["I", "8f", 0, 0.3712, 0.5794]], "relaxed_in": "r²SCAN+rVV10", "before_relaxation": {"source": "a calculated one from the Alexandria database", "space_group": "Cmcm", "cell": {"a": 5.439, "b": 17.856, "c": 11.71}, "sites": [["Cs", "4c", 0, 0.2605, 0.25], ["Tl", "4a", 0, 0, 0], ["H", "4c", 0, 0.6239, 0.25], ["I", "4c", 0, 0.9037, 0.25], ["I", "8f", 0, 0.3719, 0.5853]]}}, "notes_on_the_results": {"notes": ["Through its 6 I, Tl shares edges with 2 Tl, and corners with 2 Tl (Tl–I–Tl 116°). That count leaves out Cs.", "No moments survive from a start with parallel spins.", "The band gap is direct, at Γ."], "on_the_method": {"known_error": "On compounds with a large volume per atom in our tests, it missed measured formation enthalpies by 0.06 eV per atom and volumes by 1.7% on average. Its competing phases and elements may have used any of our builds. Put on one zero, their energies agreed within 0.13 meV per atom in nine of ten, but about one magnetic run in fifty ended in another state."}}, "run_times": {"relaxation_and_ground_state": ["The learned potential PET-MAD, first guess at the structure, which DFT may not use (12 atoms): 14 s on 4 vCPUs (Intel Xeon).", "Our DFT code, r²SCAN+rVV10 single point, 2 runs (12 atoms): 17 s (12 k-points) and 41 s (24 k-points, spin-polarised) on 4 vCPUs (Intel Xeon).", "Our DFT code, r²SCAN+rVV10 relaxation, 2 runs (12 atoms): 6 s (96 k-points, 2 steps) and 21 s (24 k-points, 7 steps) on 16 vCPUs.", "Our DFT code, r²SCAN+rVV10 single point with band energies (12 atoms, 24 k-points, bands at 49 k-points): 19 s on 16 vCPUs (Intel Xeon).", "Our DFT code, r²SCAN+rVV10 single point with band energies (12 atoms, 24 k-points, bands at 4 k-points): 24 s on 4 vCPUs (Intel Xeon).", "Our DFT code, r²SCAN+rVV10+SOC single point with band energies, 2 runs (12 atoms, 12 k-points): 7 s (bands at 10 k-points) and 9 s (with a search for the band edges over many further k-points) on 16 vCPUs (AMD EPYC).", "Together these used 23 vCPU-minutes."]}}